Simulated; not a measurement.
{"formula": "Mn3Pd4Ag", "space_group": "Pmmm", "property": "electric field gradients and quadrupole couplings", "method": {"name": "r²SCAN", "program": "our DFT code", "known_error": "In our tests on 74 crystals, none a known magnet or with a U, 83 quadrupole couplings lay typically 10% from the measured ones, but small ones can be far off, and in four salts with nearly degenerate d orbitals Fe's Mössbauer splittings were mostly 1.6 to 3 times too large."}, "notes": ["The gradients are for atoms at rest. Vzz is the tensor's principal value of largest size. A coupling is the size of eQVzz/h, for the isotope's tabulated quadrupole moment Q (Stone, IAEA, INDC(NDS)-0833, 2021). A site's number counts its element's sites in the structure's order.", "The gradients are those of the magnetic state, whose order, uneven filling of the orbitals or slight distortion can give a site a gradient or an asymmetry that the structure's symmetry forbids. Where it makes a site's atoms differ, the largest is given. An NQR line leaves out the hyperfine field of that order, which would split it.", "The remaining notes are on the crystal's structure and ground state.", "r²SCAN can give a metal moments that are too large, or that the real one lacks, and can choose the wrong order.", "r²SCAN's large moments on Mn made several metals' volumes over 5% too large in our tests."], "caution": "Some of these results are doubtful; see the notes after them.", "structure": {"cell": {"a": 3.635, "b": 4.08, "c": 8.144}, "sites": [["Mn", "1a", 0, 0, 0], ["Mn", "2r", 0, 0.5, 0.2509], ["Pd", "1f", 0.5, 0.5, 0], ["Pd", "1h", 0.5, 0.5, 0.5], ["Pd", "2s", 0.5, 0, 0.2415], ["Ag", "1c", 0, 0, 0.5]], "relaxed_in": "r²SCAN", "starting_structure": "a calculated one from the Alexandria database"}, "values": {"sites": {"Mn1": {"Vzz_1e21_V_per_m2": -1.92, "asymmetry": 1.0, "isotope": "55Mn", "quadrupole_coupling_size_MHz": 15.4, "highest_NQR_line_MHz": 4.06}, "Mn2": {"Vzz_1e21_V_per_m2": -1.38, "asymmetry": 0.29, "Vzz_axis": "along a", "isotope": "55Mn", "quadrupole_coupling_size_MHz": 11.0, "highest_NQR_line_MHz": 3.24}, "Pd1": {"Vzz_1e21_V_per_m2": 6.0, "asymmetry": 0.13, "isotope": "105Pd", "quadrupole_coupling_size_MHz": 95.8, "highest_NQR_line_MHz": 28.6}, "Pd2": {"Vzz_1e21_V_per_m2": -4.77, "asymmetry": 0.03, "isotope": "105Pd", "quadrupole_coupling_size_MHz": 76.1, "highest_NQR_line_MHz": 22.8}, "Pd3": {"Vzz_1e21_V_per_m2": 4.64, "asymmetry": 0.67, "isotope": "105Pd", "quadrupole_coupling_size_MHz": 74.1, "highest_NQR_line_MHz": 20.7}, "Ag": {"Vzz_1e21_V_per_m2": -2.97, "asymmetry": 0.91}}}, "ground_state": {"method": "r²SCAN", "program": "our DFT code", "energy_above_hull_meV_per_atom": 12, "magnetic_order": "ferrimagnetic"}, "notes_on_the_results": {"notes": ["By Löwdin's projections, Mn1's d orbitals hold 5.44 electrons, and dxy + dx²−y² − (dxz + dyz)/2 − dz² is −0.01, with z along the axis of Vzz; Mn2's d orbitals hold 5.42 electrons, and dxy + dx²−y² − (dxz + dyz)/2 − dz² is −0.02, with z along the axis of Vzz. These counts move charge from anions to cations, so they compare only between sites with like neighbours, and to about 0.03 electron. A positive imbalance makes Vzz more positive, but uneven p orbitals, which aren't counted, often outweigh it.", "The gradient at Pd1, Pd2 and Pd3 is what is left of large parts that cancel. In our repeats of gradients over 0.3 × 10²¹ V/m² that passed our other checks, our DFT code's and VASP's sizes differed by over a quarter at 3 of 36 sites of Pd and 12 of 55 of Pt.", "At Pd1, Pd2, Pd3 and Ag, a coarser mesh of k-points may change the gradient by up to a quarter, or by 0.04 × 10²¹ V/m² where it is small.", "Where the asymmetry is near 1, Vzz's sign and axis say little."]}, "run_times": {"this_property": ["Our DFT code, r²SCAN single point with electric field gradients, 2 runs (8 atoms, spin-polarised): 65 s (1,560 k-points) and 2.1 min (3,136 k-points) on 16 vCPUs (AMD EPYC).", "Our DFT code, r²SCAN single point (8 atoms, 700 k-points, spin-polarised): 38 s on 16 vCPUs (AMD EPYC).", "Together these used 62 vCPU-minutes."]}}